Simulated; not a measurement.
{"material": "amorphous Sc₀.₅Zr₀.₅O₁.₅N₀.₁₇ on GaN", "family": "amorphous insulators on GaN and silicon carbide", "design": {"channel": "GaN", "host": "Sc", "guest": "Zr", "share": 0.5, "nitrogen": 0.1}, "what": "one periodic stack of amorphous Sc₀.₅Zr₀.₅O₁.₅N₀.₁₇ and GaN(0001), with two interfaces", "formula": "Ga120Sc20Zr20H18N128O67", "method": "Quenched from the melt with the learned potential PET-MAD, and partly relaxed in r²SCAN with the channel's inner planes held. The barriers use this stack's line-up, HSE06 edges for the channel, and dielectric-dependent PBE0 edges for the vibrating glass. The channel is two mirrored halves, whose backs are capped with hydrogen and face each other across a gap.", "check_against_measurements": {"summary": "Barriers for holes were compared with 18 photoemission values from three groups, mostly of simple oxides on GaN. A change of insulator within one group's values was 0.63 eV off, against 1.03 eV for predicting no change, but among the metal oxides alone it was hardly better than predicting no change. Barriers for electrons failed the same check (1.6 eV off, no better than no change), and oxynitrides, the interface's own dipole and the other properties are unchecked.", "properties": {"barrier for holes": {"bar": "missed, with an error in a change of 0.63 eV, where 0.5 was allowed and predicting no change gives 1.03", "least_change_taken_as_resolved": "0.65 eV"}}, "failed": {"barrier for electrons": "an error in a change of 1.63 eV, against a bar of 0.50 and 1.60 for predicting no change"}}, "known_limit": "Against 12 measured cases on GaN and SiC, ten of this method's conduction edges were within about 0.8 eV, as often high as low. MgO's was about 3 eV too low, and that of an oxide of Al and Ti 1.5 eV too high. So a change in the barrier for electrons between insulators was no better than predicting none.", "caveats": ["By our own rule, a cell is partly crystallised if its cations' strongest Bragg peak is over half a perfect crystal's. Glassy ones have 0.15 to 0.4 of it, and some lie between.", "The hybrid's gaps of these glasses can miss those of real films by about 2 eV either way. Silica's is 9.9 eV against a measured 8.9 (Afanas'ev and Stesmans, 2000), and MgO's barriers on GaN are 2.3 eV for holes and 0.1 for electrons, against a measured 1.2 and 2.8 (Supardan and colleagues, 2019)."], "against_photoemission": "This very pair wasn't compared. In the check's ZrO₂ on GaN, the insulator's conduction edge over the channel's valence edge is 0.32 eV below one group's measured value, and the barrier for holes is 0.75 eV above one group's measured value. Nitrogen moves the valence edge, and this design may miss by another amount.", "quench_ps": 13.8, "partly_crystallised": false, "strongest_bragg_peak_of_the_cations": 0.273, "barriers_ev": {"electrons": 0.909, "holes": 0.743}, "r2scan_gap_at_one_k_point_ev": 1.957, "largest_force_left_ev_angstrom": 0.118, "structure_from_learned_potential": {"lattice_angstrom": [[9.567, 5.524, 0.0], [-9.567, 5.524, 0.0], [0.0, 0.0, 46.53]], "sites_fractional": [["Ga", 0.9995, 0.5005, 0.6038], ["Ga", 0.1671, 0.8391, 0.6023], ["Ga", 0.9978, 0.0069, 0.6033], ["Ga", 0.1643, 0.3394, 0.6037], ["Ga", 0.3325, 0.6722, 0.6057], ["Ga", 0.3315, 0.1734, 0.6032], ["Ga", 0.5021, 0.5069, 0.6029], ["Ga", 0.6657, 0.8382, 0.6019], ["Ga", 0.4996, 0.0052, 0.6042], ["Ga", 0.6623, 0.3362, 0.6023], ["Ga", 0.8313, 0.6711, 0.6003], ["Ga", 0.8326, 0.1712, 0.5991], ["N", 0.1663, 0.6702, 0.5899], ["N", 0.3329, 0.0069, 0.5899], ["N", 0.1654, 0.1727, 0.5895], ["N", 0.3337, 0.5066, 0.5908], ["N", 0.4971, 0.8364, 0.5901], ["N", 0.4975, 0.3382, 0.589], ["N", 0.6654, 0.6717, 0.5881], ["N", 0.8318, 0.0025, 0.588], ["N", 0.6622, 0.1694, 0.5885], ["N", 0.8323, 0.5024, 0.5892], ["N", 0.0009, 0.8406, 0.5894], ["N", 0.001, 0.3382, 0.588], ["Ga", 0.1669, 0.6667, 0.5477], ["Ga", 0.3337, 0.0012, 0.5475], ["Ga", 0.1666, 0.1676, 0.5475], ["Ga", 0.3334, 0.5012, 0.548], ["Ga", 0.4989, 0.8333, 0.5477], ["Ga", 0.4996, 0.3339, 0.5471], ["Ga", 0.6661, 0.6671, 0.5466], ["Ga", 0.8333, 0.9996, 0.5465], ["Ga", 0.6651, 0.1665, 0.5468], ["Ga", 0.8336, 0.4997, 0.5472], ["Ga", 0.0008, 0.835, 0.5471], ["Ga", 0.001, 0.3346, 0.5466], ["N", 0.0, 0.5, 0.5334], ["N", 0.1667, 0.8333, 0.5334], ["N", 0.0, 0.0, 0.5334], ["N", 0.1667, 0.3333, 0.5334], ["N", 0.3333, 0.6667, 0.5334], ["N", 0.3333, 0.1667, 0.5334], ["N", 0.5, 0.5, 0.5334], ["N", 0.6667, 0.8333, 0.5334], ["N", 0.5, 0.0, 0.5334], ["N", 0.6667, 0.3333, 0.5334], ["N", 0.8333, 0.6667, 0.5334], ["N", 0.8333, 0.1667, 0.5334], ["Ga", 0.0, 0.5, 0.4914], ["Ga", 0.1667, 0.8333, 0.4914], ["Ga", 0.0, 0.0, 0.4914], ["Ga", 0.1667, 0.3333, 0.4914], ["Ga", 0.3333, 0.6667, 0.4914], ["Ga", 0.3333, 0.1667, 0.4914], ["Ga", 0.5, 0.5, 0.4914], ["Ga", 0.6667, 0.8333, 0.4914], ["Ga", 0.5, 0.0, 0.4914], ["Ga", 0.6667, 0.3333, 0.4914], ["Ga", 0.8333, 0.6667, 0.4914], ["Ga", 0.8333, 0.1667, 0.4914], ["N", 0.1667, 0.6667, 0.4776], ["N", 0.3333, 1.0, 0.4776], ["N", 0.1667, 0.1667, 0.4776], ["N", 0.3333, 0.5, 0.4776], ["N", 0.5, 0.8333, 0.4776], ["N", 0.5, 0.3333, 0.4776], ["N", 0.6667, 0.6667, 0.4776], ["N", 0.8333, 1.0, 0.4776], ["N", 0.6667, 0.1667, 0.4776], ["N", 0.8333, 0.5, 0.4776], ["N", 0.0, 0.8333, 0.4776], ["N", 1.0, 0.3333, 0.4776], ["Ga", 0.1667, 0.6667, 0.4356], ["Ga", 0.3333, 1.0, 0.4356], ["Ga", 0.1667, 0.1667, 0.4356], ["Ga", 0.3333, 0.5, 0.4356], ["Ga", 0.5, 0.8333, 0.4356], ["Ga", 0.5, 0.3333, 0.4356], ["Ga", 0.6667, 0.6667, 0.4356], ["Ga", 0.8333, 1.0, 0.4356], ["Ga", 0.6667, 0.1667, 0.4356], ["Ga", 0.8333, 0.5, 0.4356], ["Ga", 0.0, 0.8333, 0.4356], ["Ga", 1.0, 0.3333, 0.4356], ["N", 0.0, 0.5, 0.4218], ["N", 0.1667, 0.8333, 0.4218], ["N", 0.0, 0.0, 0.4218], ["N", 0.1667, 0.3333, 0.4218], ["N", 0.3333, 0.6667, 0.4218], ["N", 0.3333, 0.1667, 0.4218], ["N", 0.5, 0.5, 0.4218], ["N", 0.6667, 0.8333, 0.4218], ["N", 0.5, 0.0, 0.4218], ["N", 0.6667, 0.3333, 0.4218], ["N", 0.8333, 0.6667, 0.4218], ["N", 0.8333, 0.1667, 0.4218], ["Ga", 0.0, 0.5, 0.3797], ["Ga", 0.1667, 0.8333, 0.3797], ["Ga", 0.0, 0.0, 0.3797], ["Ga", 0.1667, 0.3333, 0.3797], ["Ga", 0.3333, 0.6667, 0.3797], ["Ga", 0.3333, 0.1667, 0.3797], ["Ga", 0.5, 0.5, 0.3797], ["Ga", 0.6667, 0.8333, 0.3797], ["Ga", 0.5, 0.0, 0.3797], ["Ga", 0.6667, 0.3333, 0.3797], ["Ga", 0.8333, 0.6667, 0.3797], ["Ga", 0.8333, 0.1667, 0.3797], ["N", 0.1667, 0.6667, 0.366], ["N", 0.3333, 1.0, 0.366], ["N", 0.1667, 0.1667, 0.366], ["N", 0.3333, 0.5, 0.366], ["N", 0.5, 0.8333, 0.366], ["N", 0.5, 0.3333, 0.366], ["N", 0.6667, 0.6667, 0.366], ["N", 0.8333, 1.0, 0.366], ["N", 0.6667, 0.1667, 0.366], ["N", 0.8333, 0.5, 0.366], ["N", 0.0, 0.8333, 0.366], ["N", 1.0, 0.3333, 0.366], ["H", 0.3333, 1.0, 0.3441], ["H", 0.1667, 0.1667, 0.3441], ["H", 0.3333, 0.5, 0.3441], ["H", 0.5, 0.8333, 0.3441], ["H", 0.6667, 0.6667, 0.3441], ["H", 0.6667, 0.1667, 0.3441], ["H", 0.8333, 0.5, 0.3441], ["H", 0.0, 0.8333, 0.3441], ["H", 1.0, 0.3333, 0.3441], ["Ga", 0.0041, 0.5031, 0.0013], ["Ga", 0.1717, 0.8347, 0.9964], ["Ga", 0.003, 0.0027, 0.0006], ["Ga", 0.1691, 0.3351, 0.9995], ["Ga", 0.3368, 0.6672, 0.9973], ["Ga", 0.3337, 0.1642, 0.9991], ["Ga", 0.504, 0.5004, 0.0004], ["Ga", 0.6715, 0.8355, 0.9987], ["Ga", 0.4992, 0.9993, 0.999], ["Ga", 0.6703, 0.3339, 0.0021], ["Ga", 0.8368, 0.6691, 0.0026], ["Ga", 0.8384, 0.1668, 0.0021], ["N", 0.173, 0.67, 0.0128], ["N", 0.3349, 0.0008, 0.0133], ["N", 0.1713, 0.1705, 0.0134], ["N", 0.3365, 0.5016, 0.0129], ["N", 0.5011, 0.8333, 0.0122], ["N", 0.5006, 0.3317, 0.0133], ["N", 0.6681, 0.6673, 0.0142], ["N", 0.8353, 0.9983, 0.0144], ["N", 0.6671, 0.1652, 0.014], ["N", 0.8362, 0.4998, 0.0148], ["N", 0.0063, 0.8366, 0.0138], ["N", 0.0047, 0.3362, 0.0142], ["Ga", 0.1686, 0.6684, 0.055], ["Ga", 0.3332, 0.9997, 0.0551], ["Ga", 0.1676, 0.1674, 0.0556], ["Ga", 0.3336, 0.5007, 0.0552], ["Ga", 0.4998, 0.8331, 0.0548], ["Ga", 0.4994, 0.3328, 0.0557], ["Ga", 0.6667, 0.6671, 0.0559], ["Ga", 0.8334, 0.9989, 0.056], ["Ga", 0.666, 0.1657, 0.0559], ["Ga", 0.834, 0.5, 0.0565], ["Ga", 0.0022, 0.8344, 0.0555], ["Ga", 0.0011, 0.3339, 0.0561], ["N", 0.0, 0.5, 0.0696], ["N", 0.1667, 0.8333, 0.0696], ["N", 0.0, 0.0, 0.0696], ["N", 0.1667, 0.3333, 0.0696], ["N", 0.3333, 0.6667, 0.0696], ["N", 0.3333, 0.1667, 0.0696], ["N", 0.5, 0.5, 0.0696], ["N", 0.6667, 0.8333, 0.0696], ["N", 0.5, 0.0, 0.0696], ["N", 0.6667, 0.3333, 0.0696], ["N", 0.8333, 0.6667, 0.0696], ["N", 0.8333, 0.1667, 0.0696], ["Ga", 0.0, 0.5, 0.1116], ["Ga", 0.1667, 0.8333, 0.1116], ["Ga", 0.0, 0.0, 0.1116], ["Ga", 0.1667, 0.3333, 0.1116], ["Ga", 0.3333, 0.6667, 0.1116], ["Ga", 0.3333, 0.1667, 0.1116], ["Ga", 0.5, 0.5, 0.1116], ["Ga", 0.6667, 0.8333, 0.1116], ["Ga", 0.5, 0.0, 0.1116], ["Ga", 0.6667, 0.3333, 0.1116], ["Ga", 0.8333, 0.6667, 0.1116], ["Ga", 0.8333, 0.1667, 0.1116], ["N", 0.1667, 0.6667, 0.1254], ["N", 0.3333, 1.0, 0.1254], ["N", 0.1667, 0.1667, 0.1254], ["N", 0.3333, 0.5, 0.1254], ["N", 0.5, 0.8333, 0.1254], ["N", 0.5, 0.3333, 0.1254], ["N", 0.6667, 0.6667, 0.1254], ["N", 0.8333, 1.0, 0.1254], ["N", 0.6667, 0.1667, 0.1254], ["N", 0.8333, 0.5, 0.1254], ["N", 0.0, 0.8333, 0.1254], ["N", 1.0, 0.3333, 0.1254], ["Ga", 0.1667, 0.6667, 0.1675], ["Ga", 0.3333, 1.0, 0.1675], ["Ga", 0.1667, 0.1667, 0.1675], ["Ga", 0.3333, 0.5, 0.1675], ["Ga", 0.5, 0.8333, 0.1675], ["Ga", 0.5, 0.3333, 0.1675], ["Ga", 0.6667, 0.6667, 0.1675], ["Ga", 0.8333, 1.0, 0.1675], ["Ga", 0.6667, 0.1667, 0.1675], ["Ga", 0.8333, 0.5, 0.1675], ["Ga", 0.0, 0.8333, 0.1675], ["Ga", 1.0, 0.3333, 0.1675], ["N", 0.0, 0.5, 0.1812], ["N", 0.1667, 0.8333, 0.1812], ["N", 0.0, 0.0, 0.1812], ["N", 0.1667, 0.3333, 0.1812], ["N", 0.3333, 0.6667, 0.1812], ["N", 0.3333, 0.1667, 0.1812], ["N", 0.5, 0.5, 0.1812], ["N", 0.6667, 0.8333, 0.1812], ["N", 0.5, 0.0, 0.1812], ["N", 0.6667, 0.3333, 0.1812], ["N", 0.8333, 0.6667, 0.1812], ["N", 0.8333, 0.1667, 0.1812], ["Ga", 0.0, 0.5, 0.2233], ["Ga", 0.1667, 0.8333, 0.2233], ["Ga", 0.0, 0.0, 0.2233], ["Ga", 0.1667, 0.3333, 0.2233], ["Ga", 0.3333, 0.6667, 0.2233], ["Ga", 0.3333, 0.1667, 0.2233], ["Ga", 0.5, 0.5, 0.2233], ["Ga", 0.6667, 0.8333, 0.2233], ["Ga", 0.5, 0.0, 0.2233], ["Ga", 0.6667, 0.3333, 0.2233], ["Ga", 0.8333, 0.6667, 0.2233], ["Ga", 0.8333, 0.1667, 0.2233], ["N", 0.1667, 0.6667, 0.237], ["N", 0.3333, 1.0, 0.237], ["N", 0.1667, 0.1667, 0.237], ["N", 0.3333, 0.5, 0.237], ["N", 0.5, 0.8333, 0.237], ["N", 0.5, 0.3333, 0.237], ["N", 0.6667, 0.6667, 0.237], ["N", 0.8333, 1.0, 0.237], ["N", 0.6667, 0.1667, 0.237], ["N", 0.8333, 0.5, 0.237], ["N", 0.0, 0.8333, 0.237], ["N", 1.0, 0.3333, 0.237], ["H", 0.3333, 1.0, 0.2589], ["H", 0.1667, 0.1667, 0.2589], ["H", 0.3333, 0.5, 0.2589], ["H", 0.5, 0.8333, 0.2589], ["H", 0.6667, 0.6667, 0.2589], ["H", 0.6667, 0.1667, 0.2589], ["H", 0.8333, 0.5, 0.2589], ["H", 0.0, 0.8333, 0.2589], ["H", 1.0, 0.3333, 0.2589], ["O", 0.6819, 0.845, 0.6417], ["O", 0.0528, 0.4476, 0.8207], ["Sc", 0.7588, 0.9301, 0.8404], ["O", 0.8539, 0.6666, 0.9635], ["O", 0.0502, 0.3853, 0.7065], ["Sc", 0.7728, 0.6496, 0.8844], ["O", 0.5097, 0.4933, 0.96], ["Sc", 0.1551, 0.1728, 0.9357], ["O", 0.3141, 0.4136, 0.7509], ["O", 0.1402, 0.6742, 0.6904], ["O", 0.531, 0.2591, 0.7031], ["O", 0.3343, 0.3656, 0.689], ["O", 0.7636, 0.3068, 0.7371], ["O", 0.6435, 0.3232, 0.6423], ["Sc", 0.4519, 0.5351, 0.7236], ["O", 0.012, 0.5145, 0.9609], ["O", 0.1893, 0.0645, 0.6971], ["O", 0.2561, 0.724, 0.8422], ["O", 0.8371, 0.6854, 0.6404], ["O", 0.6159, 0.4739, 0.8535], ["Sc", 0.6944, 0.6956, 0.665], ["O", 0.0318, 0.1714, 0.9029], ["Zr", 0.6868, 0.1605, 0.9404], ["O", 0.5685, 0.7236, 0.7504], ["N", 0.1853, 0.8517, 0.9562], ["O", 0.6113, 0.5398, 0.6983], ["Sc", 0.015, 0.8474, 0.9419], ["N", 0.8684, 0.5905, 0.7453], ["Sc", 0.8858, 0.1898, 0.727], ["Sc", 0.2056, 0.6924, 0.7988], ["O", 0.1631, 0.3373, 0.9588], ["Zr", 0.5799, 0.082, 0.8717], ["O", 0.1337, 0.817, 0.8066], ["O", 0.5965, 0.9294, 0.8562], ["O", 0.5366, 0.5231, 0.6425], ["Sc", 0.591, 0.1212, 0.7215], ["O", 0.8038, 0.8275, 0.8063], ["Zr", 0.9845, 0.6614, 0.6622], ["O", 0.3231, 0.4782, 0.8504], ["O", 0.1417, 0.0045, 0.9112], ["O", 0.6606, 0.8166, 0.9598], ["Sc", 0.7628, 0.4378, 0.8352], ["Zr", 0.7299, 0.8979, 0.7698], ["O", 0.8306, 0.4833, 0.6856], ["O", 0.9336, 0.6897, 0.9107], ["Zr", 0.2772, 0.9179, 0.8455], ["Zr", 0.161, 0.198, 0.6696], ["O", 0.3203, 0.6777, 0.6471], ["Sc", 0.3308, 0.9952, 0.9306], ["Sc", 0.8914, 0.4497, 0.7714], ["O", 0.164, 0.8307, 0.6432], ["N", 0.7875, 0.269, 0.8552], ["Sc", 0.3088, 0.0532, 0.7291], ["Zr", 0.8526, 0.5216, 0.9367], ["Sc", 0.1521, 0.4906, 0.9392], ["Zr", 0.3294, 0.8481, 0.668], ["O", 0.3642, 0.9548, 0.8845], ["Zr", 0.9814, 0.9492, 0.7135], ["Zr", 0.9128, 0.2555, 0.8896], ["Zr", 0.4348, 0.81, 0.7425], ["Zr", 0.16, 0.4508, 0.743], ["Sc", 0.159, 0.5047, 0.6698], ["O", 0.8658, 0.5738, 0.8027], ["Zr", 0.8182, 0.026, 0.6661], ["N", 0.1336, 0.6109, 0.7586], ["O", 0.8499, 0.3469, 0.9186], ["O", 0.7809, 0.8585, 0.6932], ["O", 0.1614, 0.3534, 0.6438], ["O", 0.0203, 0.0162, 0.9611], ["O", 0.3292, 0.2037, 0.6433], ["O", 0.9956, 0.0413, 0.6425], ["O", 0.7392, 0.0353, 0.8033], ["O", 0.5314, 0.1801, 0.9127], ["Sc", 0.8028, 0.3155, 0.6616], ["N", 0.6315, 0.9959, 0.7493], ["O", 0.4743, 0.9853, 0.6435], ["O", 0.1169, 0.9096, 0.7431], ["O", 0.3963, 0.8416, 0.7835], ["O", 0.3373, 0.1716, 0.9574], ["O", 0.9306, 0.1247, 0.849], ["O", 0.7461, 0.1434, 0.692], ["O", 0.9009, 0.0065, 0.7478], ["O", 0.1154, 0.9539, 0.8475], ["O", 0.677, 0.3396, 0.9609], ["O", 0.1059, 0.4574, 0.895], ["Zr", 0.0619, 0.7134, 0.7302], ["O", 0.5653, 0.6414, 0.8967], ["Sc", 0.0313, 0.0209, 0.8772], ["Zr", 0.8853, 0.2431, 0.819], ["N", 0.9932, 0.4901, 0.6445], ["O", 0.7456, 0.2915, 0.7991], ["O", 0.9629, 0.7681, 0.6965], ["O", 0.6757, 0.4797, 0.9123], ["O", 0.3371, 0.6393, 0.9559], ["Zr", 0.4904, 0.3514, 0.6676], ["Sc", 0.1819, 0.5292, 0.8554], ["Sc", 0.5235, 0.6637, 0.9398], ["O", 0.9801, 0.3076, 0.7646], ["O", 0.8927, 0.6271, 0.8547], ["O", 0.822, 0.172, 0.6383], ["O", 0.7215, 0.0869, 0.9027], ["N", 0.9839, 0.1242, 0.6954], ["N", 0.3868, 0.9271, 0.7114], ["Sc", 0.5572, 0.0689, 0.7887], ["O", 0.4648, 0.0654, 0.8306], ["O", 0.3589, 0.3258, 0.9071], ["Zr", 0.4556, 0.4652, 0.8752], ["O", 0.8479, 0.8469, 0.8667], ["Zr", 0.9418, 0.7647, 0.8225], ["Zr", 0.5081, 0.3334, 0.9349], ["Zr", 0.7212, 0.4528, 0.7195], ["O", 0.8317, 0.1637, 0.9634], ["O", 0.5002, 0.0176, 0.9588], ["O", 0.3373, 0.6222, 0.7161], ["O", 0.4686, 0.1233, 0.7577]]}, "structure_after_r2scan": {"lattice_angstrom": [[9.567, 5.524, 0.0], [-9.567, 5.524, 0.0], [0.0, 0.0, 46.53]], "sites_fractional": [["Ga", 0.0006, 0.4973, 0.6038], ["Ga", 0.1678, 0.8362, 0.6025], ["Ga", 0.9991, 0.0046, 0.6034], ["Ga", 0.1654, 0.3362, 0.6042], ["Ga", 0.3332, 0.6695, 0.6055], ["Ga", 0.3324, 0.1705, 0.6034], ["Ga", 0.5027, 0.5041, 0.6033], ["Ga", 0.6666, 0.8356, 0.6022], ["Ga", 0.5002, 0.0024, 0.6042], ["Ga", 0.6641, 0.3339, 0.6025], ["Ga", 0.8324, 0.6685, 0.6006], ["Ga", 0.8334, 0.1681, 0.5994], ["N", 0.1674, 0.668, 0.5898], ["N", 0.3335, 0.0041, 0.59], ["N", 0.1667, 0.1705, 0.5896], ["N", 0.3345, 0.5038, 0.5909], ["N", 0.4983, 0.8341, 0.5901], ["N", 0.4988, 0.3358, 0.5892], ["N", 0.6664, 0.6692, 0.5884], ["N", 0.8328, 0.9999, 0.5881], ["N", 0.6634, 0.1672, 0.5887], ["N", 0.8334, 0.5003, 0.5892], ["N", 0.0016, 0.8382, 0.5895], ["N", 0.0021, 0.3348, 0.5882], ["Ga", 0.167, 0.6665, 0.5477], ["Ga", 0.3337, 0.0009, 0.5476], ["Ga", 0.1667, 0.1676, 0.5476], ["Ga", 0.3334, 0.5008, 0.5481], ["Ga", 0.4992, 0.8331, 0.5478], ["Ga", 0.4997, 0.3337, 0.5473], ["Ga", 0.6662, 0.6669, 0.5468], ["Ga", 0.8334, 0.9994, 0.5467], ["Ga", 0.6653, 0.1664, 0.547], ["Ga", 0.8336, 0.4995, 0.5473], ["Ga", 0.0008, 0.8347, 0.5473], ["Ga", 0.0012, 0.3343, 0.5468], ["N", 0.0, 0.5, 0.5334], ["N", 0.1667, 0.8333, 0.5334], ["N", 0.0, 0.0, 0.5334], ["N", 0.1667, 0.3333, 0.5334], ["N", 0.3333, 0.6667, 0.5334], ["N", 0.3333, 0.1667, 0.5334], ["N", 0.5, 0.5, 0.5334], ["N", 0.6667, 0.8333, 0.5334], ["N", 0.5, 0.0, 0.5334], ["N", 0.6667, 0.3333, 0.5334], ["N", 0.8333, 0.6667, 0.5334], ["N", 0.8333, 0.1667, 0.5334], ["Ga", 0.0, 0.5, 0.4914], ["Ga", 0.1667, 0.8333, 0.4914], ["Ga", 0.0, 0.0, 0.4914], ["Ga", 0.1667, 0.3333, 0.4914], ["Ga", 0.3333, 0.6667, 0.4914], ["Ga", 0.3333, 0.1667, 0.4914], ["Ga", 0.5, 0.5, 0.4914], ["Ga", 0.6667, 0.8333, 0.4914], ["Ga", 0.5, 0.0, 0.4914], ["Ga", 0.6667, 0.3333, 0.4914], ["Ga", 0.8333, 0.6667, 0.4914], ["Ga", 0.8333, 0.1667, 0.4914], ["N", 0.1667, 0.6667, 0.4776], ["N", 0.3333, 1.0, 0.4776], ["N", 0.1667, 0.1667, 0.4776], ["N", 0.3333, 0.5, 0.4776], ["N", 0.5, 0.8333, 0.4776], ["N", 0.5, 0.3333, 0.4776], ["N", 0.6667, 0.6667, 0.4776], ["N", 0.8333, 1.0, 0.4776], ["N", 0.6667, 0.1667, 0.4776], ["N", 0.8333, 0.5, 0.4776], ["N", 0.0, 0.8333, 0.4776], ["N", 1.0, 0.3333, 0.4776], ["Ga", 0.1667, 0.6667, 0.4356], ["Ga", 0.3333, 1.0, 0.4356], ["Ga", 0.1667, 0.1667, 0.4356], ["Ga", 0.3333, 0.5, 0.4356], ["Ga", 0.5, 0.8333, 0.4356], ["Ga", 0.5, 0.3333, 0.4356], ["Ga", 0.6667, 0.6667, 0.4356], ["Ga", 0.8333, 1.0, 0.4356], ["Ga", 0.6667, 0.1667, 0.4356], ["Ga", 0.8333, 0.5, 0.4356], ["Ga", 0.0, 0.8333, 0.4356], ["Ga", 1.0, 0.3333, 0.4356], ["N", 0.0, 0.5, 0.4218], ["N", 0.1667, 0.8333, 0.4218], ["N", 0.0, 0.0, 0.4218], ["N", 0.1667, 0.3333, 0.4218], ["N", 0.3333, 0.6667, 0.4218], ["N", 0.3333, 0.1667, 0.4218], ["N", 0.5, 0.5, 0.4218], ["N", 0.6667, 0.8333, 0.4218], ["N", 0.5, 0.0, 0.4218], ["N", 0.6667, 0.3333, 0.4218], ["N", 0.8333, 0.6667, 0.4218], ["N", 0.8333, 0.1667, 0.4218], ["Ga", 0.0, 0.5, 0.3797], ["Ga", 0.1667, 0.8333, 0.3797], ["Ga", 0.0, 0.0, 0.3797], ["Ga", 0.1667, 0.3333, 0.3797], ["Ga", 0.3333, 0.6667, 0.3797], ["Ga", 0.3333, 0.1667, 0.3797], ["Ga", 0.5, 0.5, 0.3797], ["Ga", 0.6667, 0.8333, 0.3797], ["Ga", 0.5, 0.0, 0.3797], ["Ga", 0.6667, 0.3333, 0.3797], ["Ga", 0.8333, 0.6667, 0.3797], ["Ga", 0.8333, 0.1667, 0.3797], ["N", 0.1667, 0.6667, 0.366], ["N", 0.3333, 1.0, 0.366], ["N", 0.1667, 0.1667, 0.366], ["N", 0.3333, 0.5, 0.366], ["N", 0.5, 0.8333, 0.366], ["N", 0.5, 0.3333, 0.366], ["N", 0.6667, 0.6667, 0.366], ["N", 0.8333, 1.0, 0.366], ["N", 0.6667, 0.1667, 0.366], ["N", 0.8333, 0.5, 0.366], ["N", 0.0, 0.8333, 0.366], ["N", 1.0, 0.3333, 0.366], ["H", 0.3333, 1.0, 0.3441], ["H", 0.1667, 0.1667, 0.3441], ["H", 0.3333, 0.5, 0.3441], ["H", 0.5, 0.8333, 0.3441], ["H", 0.6667, 0.6667, 0.3441], ["H", 0.6667, 0.1667, 0.3441], ["H", 0.8333, 0.5, 0.3441], ["H", 0.0, 0.8333, 0.3441], ["H", 1.0, 0.3333, 0.3441], ["Ga", 0.0018, 0.5005, 0.0013], ["Ga", 0.1695, 0.8321, 0.9967], ["Ga", 0.9999, 0.9989, 0.0007], ["Ga", 0.1664, 0.3321, 0.9995], ["Ga", 0.3338, 0.6638, 0.9972], ["Ga", 0.331, 0.1616, 0.9993], ["Ga", 0.5014, 0.4978, 0.0002], ["Ga", 0.668, 0.8319, 0.9988], ["Ga", 0.4962, 0.9963, 0.9994], ["Ga", 0.6673, 0.331, 0.0022], ["Ga", 0.8344, 0.6661, 0.0026], ["Ga", 0.8352, 0.1638, 0.0021], ["N", 0.1709, 0.6669, 0.0129], ["N", 0.3325, 0.9987, 0.0135], ["N", 0.1684, 0.1675, 0.0134], ["N", 0.3341, 0.4989, 0.0129], ["N", 0.4982, 0.8303, 0.0123], ["N", 0.4983, 0.3295, 0.0134], ["N", 0.6658, 0.6644, 0.0142], ["N", 0.8327, 0.9956, 0.0143], ["N", 0.6646, 0.1628, 0.0142], ["N", 0.834, 0.4971, 0.0148], ["N", 0.0037, 0.8335, 0.014], ["N", 0.002, 0.3334, 0.0142], ["Ga", 0.1684, 0.668, 0.055], ["Ga", 0.3329, 0.9995, 0.0553], ["Ga", 0.1672, 0.1671, 0.0555], ["Ga", 0.3332, 0.5004, 0.0551], ["Ga", 0.4994, 0.8326, 0.0548], ["Ga", 0.4991, 0.3326, 0.0557], ["Ga", 0.6663, 0.6667, 0.0558], ["Ga", 0.833, 0.9985, 0.0559], ["Ga", 0.6657, 0.1655, 0.056], ["Ga", 0.8338, 0.4997, 0.0564], ["Ga", 0.0017, 0.834, 0.0556], ["Ga", 0.0007, 0.3336, 0.056], ["N", 0.0, 0.5, 0.0696], ["N", 0.1667, 0.8333, 0.0696], ["N", 0.0, 0.0, 0.0696], ["N", 0.1667, 0.3333, 0.0696], ["N", 0.3333, 0.6667, 0.0696], ["N", 0.3333, 0.1667, 0.0696], ["N", 0.5, 0.5, 0.0696], ["N", 0.6667, 0.8333, 0.0696], ["N", 0.5, 0.0, 0.0696], ["N", 0.6667, 0.3333, 0.0696], ["N", 0.8333, 0.6667, 0.0696], ["N", 0.8333, 0.1667, 0.0696], ["Ga", 0.0, 0.5, 0.1116], ["Ga", 0.1667, 0.8333, 0.1116], ["Ga", 0.0, 0.0, 0.1116], ["Ga", 0.1667, 0.3333, 0.1116], ["Ga", 0.3333, 0.6667, 0.1116], ["Ga", 0.3333, 0.1667, 0.1116], ["Ga", 0.5, 0.5, 0.1116], ["Ga", 0.6667, 0.8333, 0.1116], ["Ga", 0.5, 0.0, 0.1116], ["Ga", 0.6667, 0.3333, 0.1116], ["Ga", 0.8333, 0.6667, 0.1116], ["Ga", 0.8333, 0.1667, 0.1116], ["N", 0.1667, 0.6667, 0.1254], ["N", 0.3333, 1.0, 0.1254], ["N", 0.1667, 0.1667, 0.1254], ["N", 0.3333, 0.5, 0.1254], ["N", 0.5, 0.8333, 0.1254], ["N", 0.5, 0.3333, 0.1254], ["N", 0.6667, 0.6667, 0.1254], ["N", 0.8333, 1.0, 0.1254], ["N", 0.6667, 0.1667, 0.1254], ["N", 0.8333, 0.5, 0.1254], ["N", 0.0, 0.8333, 0.1254], ["N", 1.0, 0.3333, 0.1254], ["Ga", 0.1667, 0.6667, 0.1675], ["Ga", 0.3333, 1.0, 0.1675], ["Ga", 0.1667, 0.1667, 0.1675], ["Ga", 0.3333, 0.5, 0.1675], ["Ga", 0.5, 0.8333, 0.1675], ["Ga", 0.5, 0.3333, 0.1675], ["Ga", 0.6667, 0.6667, 0.1675], ["Ga", 0.8333, 1.0, 0.1675], ["Ga", 0.6667, 0.1667, 0.1675], ["Ga", 0.8333, 0.5, 0.1675], ["Ga", 0.0, 0.8333, 0.1675], ["Ga", 1.0, 0.3333, 0.1675], ["N", 0.0, 0.5, 0.1812], ["N", 0.1667, 0.8333, 0.1812], ["N", 0.0, 0.0, 0.1812], ["N", 0.1667, 0.3333, 0.1812], ["N", 0.3333, 0.6667, 0.1812], ["N", 0.3333, 0.1667, 0.1812], ["N", 0.5, 0.5, 0.1812], ["N", 0.6667, 0.8333, 0.1812], ["N", 0.5, 0.0, 0.1812], ["N", 0.6667, 0.3333, 0.1812], ["N", 0.8333, 0.6667, 0.1812], ["N", 0.8333, 0.1667, 0.1812], ["Ga", 0.0, 0.5, 0.2233], ["Ga", 0.1667, 0.8333, 0.2233], ["Ga", 0.0, 0.0, 0.2233], ["Ga", 0.1667, 0.3333, 0.2233], ["Ga", 0.3333, 0.6667, 0.2233], ["Ga", 0.3333, 0.1667, 0.2233], ["Ga", 0.5, 0.5, 0.2233], ["Ga", 0.6667, 0.8333, 0.2233], ["Ga", 0.5, 0.0, 0.2233], ["Ga", 0.6667, 0.3333, 0.2233], ["Ga", 0.8333, 0.6667, 0.2233], ["Ga", 0.8333, 0.1667, 0.2233], ["N", 0.1667, 0.6667, 0.237], ["N", 0.3333, 1.0, 0.237], ["N", 0.1667, 0.1667, 0.237], ["N", 0.3333, 0.5, 0.237], ["N", 0.5, 0.8333, 0.237], ["N", 0.5, 0.3333, 0.237], ["N", 0.6667, 0.6667, 0.237], ["N", 0.8333, 1.0, 0.237], ["N", 0.6667, 0.1667, 0.237], ["N", 0.8333, 0.5, 0.237], ["N", 0.0, 0.8333, 0.237], ["N", 1.0, 0.3333, 0.237], ["H", 0.3333, 1.0, 0.2589], ["H", 0.1667, 0.1667, 0.2589], ["H", 0.3333, 0.5, 0.2589], ["H", 0.5, 0.8333, 0.2589], ["H", 0.6667, 0.6667, 0.2589], ["H", 0.6667, 0.1667, 0.2589], ["H", 0.8333, 0.5, 0.2589], ["H", 0.0, 0.8333, 0.2589], ["H", 1.0, 0.3333, 0.2589], ["O", 0.6832, 0.8382, 0.6418], ["O", 0.0394, 0.4283, 0.8207], ["Sc", 0.7501, 0.9137, 0.8415], ["O", 0.85, 0.6601, 0.9637], ["O", 0.0538, 0.3776, 0.7056], ["Sc", 0.7638, 0.6385, 0.8846], ["O", 0.503, 0.4871, 0.9599], ["Sc", 0.1472, 0.1635, 0.9361], ["O", 0.3166, 0.4074, 0.751], ["O", 0.1433, 0.6676, 0.6898], ["O", 0.5375, 0.2513, 0.7021], ["O", 0.3371, 0.3539, 0.6897], ["O", 0.7614, 0.2946, 0.7379], ["O", 0.6488, 0.3203, 0.6424], ["Sc", 0.4531, 0.5247, 0.7231], ["O", 0.0064, 0.5064, 0.9611], ["O", 0.1894, 0.0524, 0.6973], ["O", 0.248, 0.7099, 0.8425], ["O", 0.8385, 0.678, 0.6406], ["O", 0.6048, 0.457, 0.8536], ["Sc", 0.6943, 0.6875, 0.6651], ["O", 0.0211, 0.1573, 0.9038], ["Zr", 0.6775, 0.1534, 0.9407], ["O", 0.5666, 0.7121, 0.7505], ["N", 0.1794, 0.8452, 0.9567], ["O", 0.6151, 0.5303, 0.6981], ["Sc", 0.0084, 0.8379, 0.9416], ["N", 0.8742, 0.5775, 0.746], ["Sc", 0.8847, 0.1754, 0.7276], ["Sc", 0.2138, 0.6885, 0.7984], ["O", 0.1561, 0.3296, 0.959], ["Zr", 0.5695, 0.0672, 0.8718], ["O", 0.1316, 0.8043, 0.8061], ["O", 0.5887, 0.9158, 0.8571], ["O", 0.5365, 0.5161, 0.6427], ["Sc", 0.591, 0.1118, 0.7213], ["O", 0.8009, 0.8152, 0.8073], ["Zr", 0.9859, 0.6536, 0.6624], ["O", 0.3114, 0.4643, 0.8498], ["O", 0.1371, 0.9955, 0.9117], ["O", 0.6514, 0.8067, 0.9601], ["Sc", 0.7528, 0.4235, 0.8353], ["Zr", 0.726, 0.8855, 0.7702], ["O", 0.8387, 0.475, 0.6865], ["O", 0.9261, 0.6787, 0.9107], ["Zr", 0.2667, 0.9032, 0.8462], ["Zr", 0.1633, 0.1884, 0.6703], ["O", 0.3218, 0.6726, 0.6466], ["Sc", 0.3233, 0.987, 0.9305], ["Sc", 0.8908, 0.4334, 0.772], ["O", 0.1636, 0.8232, 0.6431], ["N", 0.7761, 0.2541, 0.8559], ["Sc", 0.307, 0.0405, 0.7296], ["Zr", 0.8448, 0.5119, 0.9369], ["Sc", 0.1447, 0.4817, 0.939], ["Zr", 0.3302, 0.8419, 0.6677], ["O", 0.3551, 0.9408, 0.8851], ["Zr", 0.9809, 0.9375, 0.714], ["Zr", 0.9028, 0.2415, 0.8904], ["Zr", 0.4333, 0.7977, 0.7421], ["Zr", 0.1619, 0.4411, 0.7423], ["Sc", 0.1632, 0.4984, 0.6699], ["O", 0.857, 0.5562, 0.8025], ["Zr", 0.821, 0.0182, 0.6663], ["N", 0.1479, 0.6082, 0.758], ["O", 0.8431, 0.3384, 0.9189], ["O", 0.7812, 0.8495, 0.6933], ["O", 0.1651, 0.3461, 0.6442], ["O", 0.0132, 0.0063, 0.9613], ["O", 0.3313, 0.1958, 0.6434], ["O", 0.9975, 0.0349, 0.6427], ["O", 0.7319, 0.0195, 0.804], ["O", 0.5213, 0.1708, 0.9131], ["Sc", 0.8051, 0.3068, 0.6621], ["N", 0.6309, 0.9856, 0.7492], ["O", 0.4748, 0.9805, 0.6433], ["O", 0.1153, 0.8966, 0.7433], ["O", 0.4018, 0.8351, 0.7836], ["O", 0.3313, 0.1664, 0.9579], ["O", 0.9223, 0.11, 0.8499], ["O", 0.748, 0.1333, 0.6922], ["O", 0.8983, 0.9929, 0.7482], ["O", 0.1007, 0.9327, 0.8481], ["O", 0.6695, 0.333, 0.9613], ["O", 0.0972, 0.4428, 0.8949], ["Zr", 0.0652, 0.7022, 0.7302], ["O", 0.5525, 0.6255, 0.8964], ["Sc", 0.0211, 0.0078, 0.8776], ["Zr", 0.8744, 0.226, 0.8202], ["N", 0.9943, 0.4826, 0.6444], ["O", 0.7386, 0.2746, 0.7992], ["O", 0.9614, 0.7563, 0.697], ["O", 0.6688, 0.4707, 0.9127], ["O", 0.3298, 0.6304, 0.956], ["Zr", 0.4939, 0.3431, 0.6676], ["Sc", 0.1691, 0.5139, 0.8551], ["Sc", 0.5156, 0.6561, 0.9393], ["O", 0.9825, 0.2989, 0.7636], ["O", 0.8807, 0.6155, 0.8543], ["O", 0.8226, 0.1638, 0.6385], ["O", 0.7115, 0.0768, 0.9035], ["N", 0.9856, 0.1145, 0.6959], ["N", 0.3854, 0.9168, 0.7116], ["Sc", 0.5552, 0.0592, 0.7885], ["O", 0.4558, 0.0506, 0.8313], ["O", 0.3495, 0.3158, 0.9071], ["Zr", 0.4444, 0.4516, 0.8744], ["O", 0.8345, 0.8389, 0.8706], ["Zr", 0.9369, 0.7476, 0.8208], ["Zr", 0.4995, 0.326, 0.9347], ["Zr", 0.7257, 0.4443, 0.7198], ["O", 0.822, 0.1557, 0.9636], ["O", 0.4934, 0.0113, 0.9595], ["O", 0.3409, 0.6125, 0.7143], ["O", 0.4678, 0.1142, 0.7577]]}, "definitions": "The barrier for holes is the channel's valence edge less the insulator's, and that for electrons is the insulator's conduction edge less the channel's. By our own rule, the glass's valence edge passes over one filled level for every 20 anions, which in oxides usually puts it 0.2 to 0.7 eV under the highest, and with nitrogen can put it further. Its conduction edge passes over up to as many empty levels that are spread over fewer than ten atoms.", "run_times": ["r²SCAN and HSE06 on the channel's crystal (4 atoms): 11 s on 16 vCPUs (Intel Xeon).", "melt, quench and vibrations of the glass with PET-MAD, 6 runs (101 atoms): 1,483 to 1,825 s each on 4 vCPUs (AMD EPYC, Intel Xeon).", "r²SCAN relaxation of the glass in the DFT code, 6 runs (101 atoms): 149 to 513 s each on 16 vCPUs (AMD EPYC, Intel Xeon).", "levels of the glass in the DFT code, once with HSE06 and twice with dielectric-dependent PBE0, 6 runs (101 atoms): 210 to 530 s each on 16 vCPUs (AMD EPYC, Intel Xeon).", "melt and quench of the insulator on the channel with PET-MAD, 10 runs (283 atoms): 1,057 to 1,893 s each on 16 vCPUs (AMD EPYC, Intel Xeon).", "r²SCAN relaxation of the stack in the DFT code, 10 runs (373 atoms): 391 to 630 s each on 16 vCPUs (AMD EPYC, Intel Xeon)."]}